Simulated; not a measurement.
{"material": "amorphous Ag₅Te₇₀Se₂₅", "family": "infrared chalcogenide glasses", "design": {"base": "Te", "second": "Ag", "second_percent": 5, "third": "Se", "third_percent": 25, "fourth": null, "fourth_percent": 0}, "nominal_atomic_percent": {"Ag": 5.0, "Se": 25.0, "Te": 70.0}, "method": "The learned potential PET-MAD-S 1.6 cooled 6 melts of about 100 atoms (starting temperature 700 to 800 K) at 5.6 to 6.6 K/ps, under 1 GPa and with its pressure corrected to DFT's, to 45% of their starting temperature, and then to 300 K in a few ps. r²SCAN+rVV10 then relaxed each glass's atoms and volume at 0 K. The melts were cooled under a load, which was chosen to bring six trial glasses near their measured densities. So fast a quench leaves more disorder than a real glass has, and the composition may really crystallise or unmix. VASP then calculated the cells in r²SCAN+rVV10 at one k-point, without spin. A cell counts as relaxed if no force is over 0.15 eV/Å. A learned potential proposes how the ions follow a strain or a field, and directions in which it slides are pinned. That can leave one cell's modulus a fifth too high. The moduli are Voigt's averages, an upper bound. Neighbours are counted within 0.4 Å of the sum of their covalent radii but not across four-membered rings, and their means are over the atoms. The mean bond length averages each kind of bond's median. The formation energy is from the elements' crystals and molecules, whose runs had their own cutoff and k-meshes, with no correction. The electrons' responses are plain r²SCAN's. The spectrum is of independent electrons on a finer mesh, with the empty bands raised by HSE06's shift. Tauc's line is fitted where α is 100,000 to 400,000 per cm. The index is at 1550 nm, from that spectrum alone. The index leaves out the defects' absorption, below the Tauc gap or under 0.25 eV in r²SCAN. A nearly gapless cell's index can be a fifth from the others'.", "check_against_measurements": {"summary": "Against measurements on chalcogenide films and glasses, this method's mean error, and its root-mean-square error in a change, were: density 3% low and 4% (32 cases, and 1 with no value); Young's modulus 14% low and 20% (32 cases); index 7% high and 11% (18 cases); dielectric constant κ 4% high and 24% (8 cases, and 2 with no value); Tauc gap 22% low and 29% (27 cases). Over amorphous materials of all sorts, they were 1% high and 2% for 50 bond lengths, and 1% high and 13% for 53 coordination numbers. Between like materials the Tauc gap did no better than predicting no change. There were too few cases to judge dielectric constant κ. No formation energy or thermal conductivity was compared.", "properties": {"density": {"bar": "met", "least_change_taken_as_resolved": "10%"}, "Young's modulus": {"bar": "missed, with an error in a change of 20%, against a bar of 13% and 44% for predicting no change", "least_change_taken_as_resolved": "22%"}, "refractive index": {"bar": "missed, with an error in a change of 11%, against a bar of 3.5% and 22% for predicting no change", "least_change_taken_as_resolved": "13%"}, "mean bond length": {"bar": "missed, with an error in a change of 2.7% among films, against a bar of 2% and 22% for predicting no change", "least_change_taken_as_resolved": "4%"}, "mean coordination number": {"bar": "missed, with an error in a change of 13% (15% among films), against a bar of 10% and 69% for predicting no change", "least_change_taken_as_resolved": "17%"}}, "failed": {"Tauc gap, between like materials": "an error in a change of 29%, against a bar of 9% and 24% for predicting no change"}}, "density_g_per_cm3": {"mean": 5.738, "standard_error": 0.026, "cells": 6}, "youngs_modulus_gpa": {"mean": 20.695, "standard_error": 0.436, "cells": 5}, "refractive_index": {"mean": 4.83, "standard_error": 0.196, "cells": 4}, "mean_coordination": {"mean": 2.573, "standard_error": 0.031, "cells": 6}, "mean_bond_length_angstrom": {"mean": 2.768, "standard_error": 0.006, "cells": 6}, "formation_energy_ev_per_atom": {"mean": 0.101, "standard_error": 0.002, "cells": 6}, "reuss_lower_bound_on_youngs_modulus_gpa": 19.529, "neighbours": {"Ag": {"Ag": {"number": 0.067, "median_distance_angstrom": 3.059}, "Se": {"number": 1.2, "median_distance_angstrom": 2.694}, "Te": {"number": 3.0, "median_distance_angstrom": 2.828}}, "Se": {"Ag": {"number": 0.24, "median_distance_angstrom": 2.694}, "Se": {"number": 0.227, "median_distance_angstrom": 2.381}, "Te": {"number": 1.78, "median_distance_angstrom": 2.624}}, "Te": {"Ag": {"number": 0.214, "median_distance_angstrom": 2.828}, "Se": {"number": 0.636, "median_distance_angstrom": 2.624}, "Te": {"number": 1.719, "median_distance_angstrom": 2.884}}}, "notes_on_the_results": {"remarks": ["Cell 1 gave no elastic constants. The learned potential, which proposes the ions' moves, kept sliding into other minima.", "Cell 1 gave no response to a field. Its ε∞ was very uneven or far too large, as a level in the gap can make it, and is left out.", "Cell 2 gave no response to a field. Its gap in r²SCAN is under 0.25 eV, which is too narrow for a finite field.", "Cell 3 gave no response to a field. Its gap in r²SCAN is under 0.25 eV, which is too narrow for a finite field.", "Cell 4 gave no response to a field. Its gap in r²SCAN is under 0.25 eV, which is too narrow for a finite field.", "HSE06's highest filled and lowest empty levels at Γ, which may be a defect's, lie 0.62, 0.29, 0.24, 0.25 eV apart in the cells. It puts the six levels on each side of the gap 0.25 eV further apart, on average, than r²SCAN does.", "No Tauc gap is given, since the fitted line ends below the cells' lowest transitions.", "The cells' own indices are 5.356, 4.732, 4.476, 4.741, and those cells' mean density is 5.750 g/cm³.", "These cells' mean spectrum absorbs at the index's wavelength (α is about 90,000 cm⁻¹), so that figure is the real part."]}, "run_times": ["melt and quench on the learned potential PET-MAD-S 1.6 (with VASP's single points, to correct its pressure), 6 runs (98 to 102 atoms): 4,357 to 7,847 s each on 4 vCPUs (AMD EPYC).", "r²SCAN+rVV10 relaxation in VASP, 6 runs (98 to 102 atoms): 1,472 to 2,664 s each on 16 vCPUs (AMD EPYC, Intel Xeon).", "r²SCAN response to a field in VASP (98 atoms): 9,855 s on 16 vCPUs (AMD EPYC).", "a step, with no result: 353 s on 16 vCPUs (AMD EPYC).", "r²SCAN+rVV10 elastic constants in VASP, with no result: 295 s on 16 vCPUs (Intel Xeon).", "HSE06 levels in VASP, 4 runs (98 to 102 atoms): 313 to 437 s each on 16 vCPUs (AMD EPYC).", "r²SCAN optical spectrum in VASP, 4 runs (98 to 102 atoms): 521 to 1,425 s each on 16 vCPUs (AMD EPYC).", "r²SCAN response to a field in VASP, with no result, 3 runs: 130 to 150 s each on 16 vCPUs (AMD EPYC).", "r²SCAN+rVV10 elastic constants in VASP, 5 runs (98 to 102 atoms): 1,248 to 1,903 s each on 16 vCPUs (AMD EPYC)."]}